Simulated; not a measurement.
{"formula": "PtAu", "space_group": "P-3m1", "property": "pair of antisites", "of": {"defect": "Au and Pt on each other's sites", "charge": 0}, "method": {"name": "r²SCAN supercell, relaxed in a fixed cell", "program": "dft", "known_error": "It wasn't checked against measurement; in seven tests a larger cell changed it by up to 0.34 eV, and may change it by more where the two atoms aren't neighbours or leave their sites."}, "notes": ["Two nearby atoms of unlike elements, from among Au and Pt, were exchanged in a supercell of 48 atoms that repeats every 9.7 Å, and all atoms were relaxed in the fixed cell.", "The values leave out spin–orbit coupling."], "caution": "The crystal's structure or ground state is in some doubt; see the notes after the results.", "values": {"energy_to_exchange_two_nearby_atoms_eV": 0.19}, "structure": {"cell": {"a": 2.799, "c": 9.665}, "sites": [["Pt", "2d", "1/3", "2/3", 0.1214], ["Au", "2d", "1/3", "2/3", 0.6289]], "relaxed_in": "r²SCAN", "starting_structure": "a calculated one from the Alexandria database"}, "ground_state": {"method": "r²SCAN", "program": "dft", "energy_above_hull_meV_per_atom": 53, "magnetic_order": "none"}, "notes_on_the_results": {"notes": ["The pair is Au–Pt (2.90 Å), whose exchange takes 0.19 eV.", "The mean distance to the atoms that were nearest to each site goes from 2.87 to 2.85 Å with Pt on Au's site and from 2.84 to 2.85 Å with Au on Pt's site.", "A learned potential (PET-OMat) gave DFT its first guess, and found no other low minimum by pushing the atoms around this pair, leaving aside any in which it goes back.", "The remaining notes are on the crystal's structure and ground state.", "Another structure of this formula, one from the Materials Project in space group R-3m, lies 29 meV per atom below the crystal."]}, "run_times": {"this_property": ["The learned potential PET-OMat, relaxations of a supercell with an antisite pair (48 atoms, 1 defect position): 24 s on 16 vCPUs (Intel Xeon).", "r²SCAN relaxation in a fixed cell, 2 runs (48 atoms, 3×3×3 k-mesh): 5.1 min (4 steps) and 9.4 min (5 steps) on 16 vCPUs (AMD EPYC).", "r²SCAN single point, 3 runs (48 atoms): from 4.3 min (3×3×3 k-mesh, spin-polarised) to 14 min (6×6×6 k-mesh) on 16 vCPUs (AMD EPYC), summing to 25 min.", "r²SCAN single point, 2 runs (4 atoms): 5 s (324 k-points) and 18 s (2,592 k-points) on 4 vCPUs (Intel Xeon).", "Together these used 11 vCPU-hours.", "Its runs, timed or not, include those on the perfect crystal."]}}